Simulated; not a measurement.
{"material": "amorphous Si₇₂Y₂₁Al₇ oxynitride with 72% N", "nominal_atomic_percent": {"Al": 2.96, "N": 41.59, "O": 16.17, "Si": 30.41, "Y": 8.87}, "how_its_cells_were_made": "The learned potential PET-MAD-S 1.6 cooled 6 melts of about 101 atoms (starting temperature 3700 to 4200 K) at 81 to 92 K/ps, with its pressure corrected to DFT's, to 45% of their starting temperature, and then to 300 K in a few ps. VASP, in r²SCAN+rVV10 without spin, then relaxed each glass's atoms and volume at 0 K. Springs kept the hot anions from pairing. So fast a quench leaves more disorder than a real glass has, and the composition may really crystallise or unmix.", "cell": "Number 3 of 6. One cell's values scatter about the glass's.", "atoms_in_the_cell": {"Al": 3, "N": 42, "O": 17, "Si": 31, "Y": 9}, "structure": {"method": "A learned potential's quench, last relaxed in r²SCAN+rVV10 by our DFT code.", "cubic_cell_side_angstrom": 10.829, "positions_angstrom": {"Al": [[0.71, 0.22, 5.26], [7.78, 2.93, 3.23], [6.57, 0.46, 4.54]], "N": [[6.28, 6.05, 0.84], [4.47, 0.51, 7.18], [3.25, 9.22, 6.03], [10.0, 5.2, 8.43], [6.68, 9.38, 4.56], [3.75, 7.2, 0.42], [2.22, 4.42, 0.13], [1.84, 0.21, 7.95], [0.74, 8.53, 7.16], [7.7, 1.14, 3.33], [3.45, 9.0, 8.62], [0.18, 2.61, 8.67], [9.8, 0.69, 5.28], [9.04, 0.65, 8.24], [3.9, 4.09, 4.72], [5.95, 4.52, 9.32], [9.94, 7.38, 5.8], [5.46, 3.08, 6.78], [5.08, 1.58, 4.35], [1.53, 4.3, 3.28], [4.96, 5.84, 7.17], [5.96, 8.93, 7.3], [1.98, 1.5, 5.53], [1.09, 9.39, 4.55], [9.33, 8.03, 8.85], [1.66, 6.56, 4.88], [8.59, 9.48, 6.77], [9.9, 10.81, 2.41], [7.43, 0.15, 0.41], [2.15, 1.41, 10.46], [7.56, 6.8, 3.41], [9.99, 1.01, 10.77], [3.56, 2.64, 2.2], [5.17, 9.7, 10.49], [7.12, 0.86, 6.27], [8.33, 5.71, 10.1], [2.4, 9.25, 0.59], [9.73, 2.78, 3.29], [1.39, 6.68, 1.93], [7.22, 7.07, 6.29], [3.41, 8.23, 3.23], [4.09, 5.52, 2.62]], "O": [[8.49, 3.02, 9.53], [2.85, 2.39, 8.06], [7.66, 4.56, 7.41], [1.13, 2.32, 1.67], [3.01, 0.06, 3.36], [6.34, 7.24, 9.11], [5.1, 0.53, 1.79], [1.75, 4.66, 7.65], [0.23, 6.51, 10.45], [6.46, 8.95, 1.94], [10.59, 4.53, 1.26], [10.51, 3.94, 6.23], [7.49, 3.63, 1.67], [10.13, 5.77, 3.48], [6.16, 1.42, 8.91], [4.21, 2.78, 10.54], [6.78, 3.78, 4.47]], "Si": [[6.03, 10.22, 1.02], [8.74, 0.39, 6.61], [0.7, 7.89, 5.47], [4.75, 6.21, 1.32], [9.62, 1.76, 9.3], [9.36, 1.06, 3.64], [2.63, 7.9, 1.69], [1.53, 1.64, 8.93], [9.78, 6.55, 9.46], [4.15, 1.22, 2.98], [1.01, 5.51, 0.67], [5.95, 1.49, 7.28], [2.78, 9.44, 4.23], [6.03, 7.15, 7.48], [3.73, 8.75, 10.4], [7.23, 8.74, 6.05], [0.22, 3.41, 2.45], [3.33, 4.1, 3.09], [5.98, 4.5, 7.57], [6.61, 5.95, 10.06], [9.82, 8.31, 7.23], [8.51, 4.51, 8.85], [2.08, 9.35, 7.6], [4.45, 9.59, 7.2], [0.22, 4.12, 7.76], [2.64, 2.79, 0.65], [5.31, 3.16, 5.01], [8.93, 0.45, 1.1], [0.92, 5.98, 3.44], [6.97, 8.3, 3.32], [2.87, 1.15, 6.87]], "Y": [[1.01, 0.13, 1.19], [4.0, 6.53, 4.75], [6.44, 2.73, 10.81], [7.67, 9.75, 9.06], [8.72, 5.67, 5.29], [8.44, 5.61, 1.74], [4.11, 0.67, 9.58], [3.46, 4.47, 9.07], [1.72, 3.75, 5.51]]}}, "density": {"method": "The volume that VASP's r²SCAN+rVV10 gave after the learned potential's quench.", "known_error": "It was 4% from the measured density (root mean square) in 45 oxide glasses and dense films.", "g_per_cm3": 3.42}, "thermal_conductivity": {"method": "Calculated by the harmonic theory of Allen and Feldman, in r²SCAN+rVV10 without spin, by our plane-wave PAW DFT code. That relaxed the cell's atoms again at its volume, to 0.003 eV/Å, and found its force constants by perturbation theory, at 500 eV and Γ. They were interpolated to 4×4×4 wavevectors, with the long-ranged forces of the Born charges. A mode's diffusivity sums its couplings to the others by the heat flux, and we gave that sum's delta function a Gaussian's standard deviation of 1.5 meV, which is four spacings of the lower half of the modes. The modes have Bose–Einstein statistics, and the structure is frozen at every temperature. Anharmonicity, the long free paths of sound waves, any electrons' heat and a film's interfaces are left out.", "known_error": "It usually reads low, and it failed its check on films. For about 55 bulk oxide glasses at room temperature, it gave a median 0.8 of the measured value, and 0.65 to 1.1 for eight in ten. About a quarter of those were measured as diffusivities, which we multiplied by our own heat capacities. For 19 oxide and nitride films the median was 0.8 too, but that range was 0.5 to 1.6, and it predicted the changes between one laboratory's films no better than assuming none. In–Zn and In–Ga–Zn oxides read 0.45 to 0.75, and no oxide of Hf or Zr could be checked. Other temperatures are nearly unchecked, and the cold values can be much lower still, as Si₃N₄'s was at 100 K.", "at_300_k_w_per_m_k": 0.915, "along_x_y_and_z_at_300_k_w_per_m_k": [0.941, 0.85, 0.953], "by_temperature_w_per_m_k": {"100 K": 0.383, "150 K": 0.575, "200 K": 0.722, "250 K": 0.832, "300 K": 0.915, "400 K": 1.03, "500 K": 1.1, "600 K": 1.14}}, "dielectric_response": {"method": "Perturbation theory in r²SCAN+rVV10 by our DFT code, on a shifted 2×2×2 mesh, with the ions' part from the harmonic modes at Γ. One soft mode can dominate that part in a cell.", "known_error": "These weren't themselves checked against measurements. In 356 oxide cells both constants were a median 2% above those of a method in VASP, whose static constant erred by about 25% against measured oxides. That one was 1.6 to 1.8 times too high for five of nine films with much La or Zr, and only 0.4 to 0.6 of the four highest measured constants, those of Nb₂O₅, SrTa₂O₆, LaLuO₃ and a bismuth borate.", "electronic_dielectric_constant": 3.95, "static_dielectric_constant": 10.3, "mean_born_charges_e": {"Al": 2.68, "N": -2.44, "O": -2.15, "Si": 3.15, "Y": 3.72}}, "run_times": ["r²SCAN+rVV10 relaxation, perturbation theory with a field and Allen–Feldman sums in our DFT code (102 atoms): 361 s on 16 vCPUs (AMD EPYC)."]}